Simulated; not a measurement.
{"material": "amorphous Sc₀.₉Al₀.₁O₁.₂₉N₀.₁₄ on 4H-SiC", "family": "amorphous insulators on GaN and silicon carbide", "design": {"channel": "4H-SiC", "host": "Sc", "guest": "Al", "share": 0.1, "nitrogen": 0.1}, "what": "one cell of amorphous Sc₀.₉Al₀.₁O₁.₂₉N₀.₁₄", "formula": "Al4Sc40N6O57", "method": "Quenched from the melt with the learned potential PET-MAD, which also gave the vibrations, and relaxed with its cell in r²SCAN (our DFT code). The gap with vibrations is from one snapshot, so its difference from the gap at rest is noisy. A gap is at Γ. It passes over one filled level for every 20 anions, and up to as many empty ones that are spread over fewer than ten atoms. The optical permittivity is from r²SCAN in VASP.", "check_against_measurements": {"summary": "Barriers for holes were compared with 18 photoemission values from three groups, mostly of simple oxides on GaN. A change of insulator within one group's values was 0.63 eV off, against 1.03 eV for predicting no change, but among the metal oxides alone it was hardly better than predicting no change. Barriers for electrons failed the same check (1.6 eV off, no better than no change), and oxynitrides, the interface's own dipole and the other properties are unchecked.", "properties": {"barrier for holes": {"bar": "missed, with an error in a change of 0.63 eV, where 0.5 was allowed and predicting no change gives 1.03", "least_change_taken_as_resolved": "0.65 eV"}}, "failed": {"barrier for electrons": "an error in a change of 1.63 eV, against a bar of 0.50 and 1.60 for predicting no change"}}, "known_limit": "Against 12 measured cases on GaN and SiC, ten of this method's conduction edges were within about 0.8 eV, as often high as low. MgO's was about 3 eV too low, and that of an oxide of Al and Ti 1.5 eV too high. So a change in the barrier for electrons between insulators was no better than predicting none.", "caveats": ["By our own rule, a cell is partly crystallised if its cations' strongest Bragg peak is over half a perfect crystal's. Glassy ones have 0.15 to 0.4 of it, and some lie between.", "The hybrid's gaps of these glasses can miss those of real films by about 2 eV either way. Silica's is 9.9 eV against a measured 8.9 (Afanas'ev and Stesmans, 2000), and MgO's barriers on GaN are 2.3 eV for holes and 0.1 for electrons, against a measured 1.2 and 2.8 (Supardan and colleagues, 2019)."], "quench_ps": 13.8, "partly_crystallised": false, "gap_ev": {"r2scan": 3.548, "hse06": 4.511, "dielectric_dependent_pbe0": 5.112, "dielectric_dependent_pbe0_with_vibrations": 5.038}, "cations": {"Al": {"anions_around": 4.75, "median_bond_angstrom": 1.875}, "Sc": {"anions_around": 5.6, "median_bond_angstrom": 2.103}}, "largest_force_left_ev_angstrom": 0.029, "structure_from_learned_potential": {"lattice_angstrom": [[11.081, 0.0, 0.0], [0.0, 11.081, 0.0], [0.0, 0.0, 11.081]], "sites_fractional": [["O", 0.5257, 0.6821, 0.5056], ["Sc", 0.5754, 0.6872, 0.3153], ["O", 0.7507, 0.7846, 0.8619], ["O", 0.3616, 0.8046, 0.0194], ["N", 0.4651, 0.2173, 0.7199], ["O", 0.7483, 0.4241, 0.1552], ["Sc", 0.8527, 0.1863, 0.7855], ["Sc", 0.342, 0.4899, 0.3351], ["Sc", 0.6138, 0.1306, 0.1454], ["Sc", 0.0972, 0.1071, 0.1764], ["Sc", 0.6401, 0.6189, 0.6646], ["Sc", 0.1028, 0.268, 0.9312], ["Sc", 0.0789, 0.7386, 0.6554], ["N", 0.8519, 0.9652, 0.4627], ["O", 0.006, 0.4628, 0.6192], ["O", 0.7602, 0.5316, 0.7991], ["Sc", 0.0025, 0.0211, 0.5391], ["O", 0.5128, 0.6871, 0.854], ["O", 0.8279, 0.3512, 0.3799], ["Sc", 0.3012, 0.0096, 0.9692], ["O", 0.7295, 0.771, 0.6067], ["O", 0.8983, 0.7772, 0.2507], ["Sc", 0.5816, 0.0915, 0.8008], ["Al", 0.9098, 0.4866, 0.7524], ["O", 0.6659, 0.842, 0.3698], ["O", 0.0048, 0.6036, 0.8019], ["O", 0.1204, 0.9208, 0.6346], ["Sc", 0.9226, 0.7277, 0.9091], ["N", 0.5219, 0.5028, 0.3117], ["Sc", 0.8533, 0.5992, 0.2078], ["Sc", 0.5132, 0.8656, 0.1083], ["Sc", 0.6726, 0.4399, 0.4104], ["O", 0.2522, 0.581, 0.2066], ["Sc", 0.7931, 0.9032, 0.7251], ["O", 0.2058, 0.3765, 0.8185], ["O", 0.0862, 0.4305, 0.0182], ["O", 0.5021, 0.2828, 0.1456], ["O", 0.0008, 0.7137, 0.4987], ["Sc", 0.7553, 0.3839, 0.9481], ["O", 0.7059, 0.4792, 0.5783], ["Sc", 0.1161, 0.4221, 0.1888], ["N", 0.2388, 0.5608, 0.4684], ["Sc", 0.8329, 0.2636, 0.2199], ["Sc", 0.1531, 0.5401, 0.8917], ["O", 0.4366, 0.0437, 0.1299], ["O", 0.5876, 0.4761, 0.9627], ["Sc", 0.9399, 0.3313, 0.5104], ["O", 0.4331, 0.971, 0.4703], ["Al", 0.4132, 0.8215, 0.8454], ["O", 0.0375, 0.1853, 0.4616], ["O", 0.2384, 0.0853, 0.3034], ["Al", 0.1715, 0.4844, 0.602], ["O", 0.2623, 0.3296, 0.2973], ["O", 0.5904, 0.2701, 0.4987], ["Sc", 0.0642, 0.979, 0.8267], ["N", 0.6275, 0.0314, 0.6234], ["O", 0.9588, 0.8245, 0.7535], ["O", 0.4923, 0.4991, 0.6907], ["O", 0.3124, 0.5726, 0.9695], ["O", 0.2009, 0.1212, 0.8362], ["O", 0.9393, 0.0173, 0.1801], ["Sc", 0.7889, 0.9571, 0.2786], ["O", 0.4311, 0.8176, 0.6789], ["O", 0.0127, 0.54, 0.2741], ["O", 0.4389, 0.808, 0.2622], ["O", 0.0138, 0.2691, 0.1998], ["O", 0.8372, 0.6143, 0.0267], ["Sc", 0.2838, 0.2385, 0.7203], ["Sc", 0.5735, 0.8681, 0.532], ["Sc", 0.6025, 0.3454, 0.6713], ["Sc", 0.5696, 0.4493, 0.1455], ["O", 0.2208, 0.606, 0.704], ["O", 0.9764, 0.1298, 0.9253], ["Sc", 0.4434, 0.5217, 0.8621], ["Sc", 0.7389, 0.1272, 0.488], ["O", 0.2222, 0.2052, 0.0664], ["Sc", 0.8309, 0.7667, 0.4447], ["O", 0.9397, 0.0491, 0.7039], ["Sc", 0.3494, 0.1982, 0.1864], ["O", 0.6039, 0.6921, 0.1243], ["O", 0.6855, 0.2705, 0.8205], ["O", 0.9191, 0.3544, 0.8448], ["Sc", 0.312, 0.9026, 0.3406], ["Sc", 0.0393, 0.8443, 0.1339], ["O", 0.1099, 0.7027, 0.022], ["Sc", 0.2976, 0.9348, 0.6266], ["O", 0.8269, 0.2418, 0.609], ["N", 0.7154, 0.1316, 0.2973], ["Sc", 0.4807, 0.1336, 0.5523], ["O", 0.261, 0.8912, 0.8221], ["O", 0.2634, 0.8033, 0.4955], ["O", 0.4823, 0.963, 0.894], ["O", 0.7596, 0.2075, 0.0521], ["Sc", 0.1228, 0.668, 0.3641], ["O", 0.7524, 0.0384, 0.8501], ["O", 0.7479, 0.6096, 0.3586], ["O", 0.1673, 0.8135, 0.2624], ["Sc", 0.359, 0.6665, 0.5746], ["Sc", 0.6711, 0.6573, 0.9576], ["Al", 0.2627, 0.6843, 0.0774], ["O", 0.286, 0.1153, 0.5732], ["O", 0.1594, 0.9729, 0.0674], ["O", 0.6848, 0.9614, 0.1101], ["Sc", 0.2094, 0.2153, 0.4405], ["O", 0.2203, 0.3371, 0.5747], ["O", 0.9545, 0.8929, 0.9729], ["Sc", 0.8393, 0.0291, 0.0127]]}, "structure_after_r2scan": {"lattice_angstrom": [[11.07, 0.092, -0.062], [0.092, 11.058, 0.379], [-0.062, 0.379, 10.963]], "sites_fractional": [["O", 0.5256, 0.6798, 0.5052], ["Sc", 0.5797, 0.681, 0.3171], ["O", 0.7482, 0.7899, 0.8568], ["O", 0.3622, 0.8076, 0.0149], ["N", 0.4524, 0.2059, 0.7163], ["O", 0.7531, 0.4277, 0.159], ["Sc", 0.8722, 0.1923, 0.7891], ["Sc", 0.3472, 0.4719, 0.3456], ["Sc", 0.6096, 0.1308, 0.1516], ["Sc", 0.0845, 0.1177, 0.1502], ["Sc", 0.6267, 0.6173, 0.6701], ["Sc", 0.1026, 0.2907, 0.92], ["Sc", 0.0664, 0.7494, 0.6501], ["N", 0.8389, 0.9605, 0.4935], ["O", 0.9876, 0.4612, 0.6271], ["O", 0.7525, 0.5376, 0.8139], ["Sc", 0.9895, 0.0291, 0.5753], ["O", 0.5166, 0.6876, 0.8543], ["O", 0.8278, 0.3332, 0.3968], ["Sc", 0.3219, 0.0048, 0.968], ["O", 0.727, 0.7576, 0.6082], ["O", 0.911, 0.7733, 0.2635], ["Sc", 0.5901, 0.0884, 0.7979], ["Al", 0.8991, 0.4977, 0.7557], ["O", 0.6744, 0.833, 0.3669], ["O", 0.9864, 0.6242, 0.7922], ["O", 0.1223, 0.9117, 0.578], ["Sc", 0.9217, 0.7482, 0.9059], ["N", 0.5276, 0.4979, 0.323], ["Sc", 0.8638, 0.5965, 0.2148], ["Sc", 0.5279, 0.8582, 0.0941], ["Sc", 0.6797, 0.4341, 0.4265], ["O", 0.2602, 0.5637, 0.2083], ["Sc", 0.7762, 0.902, 0.7049], ["O", 0.1948, 0.3933, 0.7801], ["O", 0.0843, 0.4467, 0.0031], ["O", 0.5007, 0.2841, 0.1596], ["O", 0.0056, 0.6955, 0.4969], ["Sc", 0.7412, 0.371, 0.9424], ["O", 0.6934, 0.4722, 0.5978], ["Sc", 0.127, 0.4156, 0.1775], ["N", 0.2445, 0.5366, 0.4833], ["Sc", 0.8327, 0.2677, 0.2292], ["Sc", 0.148, 0.5729, 0.8875], ["O", 0.4333, 0.0479, 0.1169], ["O", 0.5824, 0.4691, 0.968], ["Sc", 0.9631, 0.3158, 0.5194], ["O", 0.4289, 0.9732, 0.4549], ["Al", 0.4147, 0.8229, 0.8372], ["O", 0.0232, 0.1607, 0.4451], ["O", 0.2285, 0.0761, 0.2844], ["Al", 0.1572, 0.468, 0.623], ["O", 0.2694, 0.317, 0.3058], ["O", 0.5892, 0.2701, 0.5064], ["Sc", 0.0828, 0.9989, 0.8666], ["N", 0.6182, 0.0199, 0.6255], ["O", 0.9607, 0.8726, 0.7425], ["O", 0.47, 0.5054, 0.6972], ["O", 0.3069, 0.5839, 0.9732], ["O", 0.2251, 0.1409, 0.8703], ["O", 0.9409, 0.0117, 0.1859], ["Sc", 0.7957, 0.958, 0.2974], ["O", 0.4274, 0.8104, 0.671], ["O", 0.0255, 0.5324, 0.2736], ["O", 0.4547, 0.8119, 0.2543], ["O", 0.0096, 0.2748, 0.2044], ["O", 0.8475, 0.6397, 0.0363], ["Sc", 0.2647, 0.2239, 0.7105], ["Sc", 0.5693, 0.8632, 0.5186], ["Sc", 0.5714, 0.3463, 0.6751], ["Sc", 0.5729, 0.4501, 0.1555], ["O", 0.2061, 0.626, 0.7021], ["O", 0.987, 0.1436, 0.9624], ["Sc", 0.4372, 0.5294, 0.8738], ["Sc", 0.7375, 0.1324, 0.4908], ["O", 0.2082, 0.2497, 0.0767], ["Sc", 0.8331, 0.7465, 0.4506], ["O", 0.0339, 0.121, 0.7302], ["Sc", 0.3428, 0.1989, 0.1832], ["O", 0.6058, 0.6826, 0.122], ["O", 0.6805, 0.2684, 0.8102], ["O", 0.9118, 0.3594, 0.8509], ["Sc", 0.316, 0.897, 0.3181], ["Sc", 0.0377, 0.8464, 0.1376], ["O", 0.108, 0.7133, 0.0076], ["Sc", 0.2944, 0.925, 0.6016], ["O", 0.8493, 0.2046, 0.6108], ["N", 0.7153, 0.1278, 0.3021], ["Sc", 0.4759, 0.1297, 0.5495], ["O", 0.266, 0.9098, 0.8072], ["O", 0.2728, 0.7859, 0.4652], ["O", 0.4976, 0.9515, 0.8934], ["O", 0.7513, 0.2085, 0.0536], ["Sc", 0.1352, 0.6543, 0.368], ["O", 0.7743, 0.0434, 0.8377], ["O", 0.7558, 0.6014, 0.3664], ["O", 0.1929, 0.7845, 0.2248], ["Sc", 0.3548, 0.651, 0.5758], ["Sc", 0.6806, 0.6512, 0.9557], ["Al", 0.2567, 0.6945, 0.0887], ["O", 0.2859, 0.1113, 0.5687], ["O", 0.1616, 0.9795, 0.0523], ["O", 0.686, 0.9642, 0.1144], ["Sc", 0.1922, 0.193, 0.4277], ["O", 0.1586, 0.3172, 0.5593], ["O", 0.9518, 0.9033, 0.979], ["Sc", 0.8334, 0.0335, 0.02]]}, "run_times": ["r²SCAN and HSE06 on the channel's crystal in our DFT code (8 atoms): 8 s on 16 vCPUs (Intel Xeon).", "melt, quench and vibrations of the glass with PET-MAD, 6 runs (107 atoms): 1,516 to 3,002 s each on 4 vCPUs (AMD EPYC, Intel Xeon).", "r²SCAN relaxation of the glass in our DFT code, 6 runs (107 atoms): 101 to 577 s each on 16 vCPUs (AMD EPYC, Intel Xeon).", "levels of the glass in our DFT code, once with HSE06 and twice with dielectric-dependent PBE0, 6 runs (107 atoms): 241 to 368 s each on 16 vCPUs (AMD EPYC).", "melt and quench of the insulator on the channel with PET-MAD, 10 runs (279 atoms): 813 to 1,765 s each on 16 vCPUs (AMD EPYC, Intel Xeon).", "r²SCAN relaxation of the stack in our DFT code, 10 runs (375 atoms): 163 to 303 s each on 16 vCPUs (AMD EPYC, Intel Xeon)."]}